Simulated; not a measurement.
{"formula": "Tl4BiF7", "space_group": "C2/m", "property": "effective masses", "method": {"name": "r²SCAN+rVV10 without spin–orbit coupling or phonons, as the bare bands' conductivity masses, averaged over each edge's carriers at 300 K", "program": "The DFT code and BoltzTraP2 26.3.1"}, "notes": ["The layers lie in the ab plane.", "A carrier's mass is the harmonic mean over directions.", "The distance to the next band is the least at one k-point, among the states within 0.1 eV of the edge.", "Spin–orbit coupling on its heavy atoms can change the masses markedly.", "Coordinates of k are in the reciprocal axes of the conventional cell.", "The remaining notes are on the crystal's structure and ground state.", "Without spin–orbit coupling, the gap in r²SCAN+rVV10 of a compound of Pb, Bi or Po can be far wider than the real one, as it is in PbTe and Bi₂Te₃.", "With spin–orbit coupling a gap in r²SCAN+rVV10 is usually too narrow, so it needn't be nearer the real one than the gap without."], "caution": "Some of these results are doubtful; see the notes after them.", "values": {"electron_mass_mₑ": 0.61, "electron_masses_by_direction_mₑ": {"at 2° from a": 0.39, "at 2° from the normal to the ab plane": 0.78, "along b": 0.92}, "electron_mass_within_layers_mₑ": 0.55, "electron_density_of_states_mass_mₑ": 0.64, "effective_density_of_conduction_states_at_300_K_per_cm3": 1.3e+19, "conduction_bottom_at": "zone-boundary point k = (1, 0, −0.5)", "distance_to_the_next_conduction_band_eV": 0.43, "hole_mass_mₑ": 4.4, "hole_masses_by_direction_mₑ": {"along b": 2.2, "at 4° from c": 5.2, "at 4° from the normal to the bc plane": 25}, "hole_mass_within_layers_mₑ": 3.9, "hole_density_of_states_mass_mₑ": 6.0, "effective_density_of_valence_states_at_300_K_per_cm3": 3.7e+20, "valence_top_at": "zone-boundary point k = (0.5, 0.5, 0)", "distance_to_the_next_valence_band_eV": 0.14}, "structure": {"cell": {"a": 18.526, "b": 4.509, "c": 6.265, "beta": 110.86}, "sites": [["Tl", "4i", 0.2848, 0, 0.782], ["Tl", "4i", 0.4067, 0, 0.4382], ["Bi", "2a", 0, 0, 0], ["F", "2b", 0, 0.5, 0], ["F", "4i", 0.0787, 0, 0.7969], ["F", "4i", 0.1093, 0, 0.3148], ["F", "4i", 0.276, 0, 0.165]], "relaxed_in": "r²SCAN+rVV10", "starting_structure": "a calculated one from the Alexandria database"}, "ground_state": {"method": "r²SCAN+rVV10", "program": "dft", "energy_above_hull_meV_per_atom": 84, "magnetic_order": "none"}, "notes_on_the_results": {"on_the_method": {"known_error": "We have no test on bands as narrow as its holes', whose masses depend strongly on the functional, and whose real carriers often hop as small polarons."}}, "run_times": {"this_property": ["r²SCAN+rVV10 single point with band energies, 5 runs (12 atoms, 48 k-points): from 8 s (bands at 70 k-points) to 19 s (bands at 320 k-points) on 16 vCPUs (Intel Xeon), summing to 65 s.", "r²SCAN+rVV10 single point with band energies (12 atoms, 48 k-points, bands at 1 k-point): 10 s on 4 vCPUs (Intel Xeon).", "BoltzTraP2, band interpolation and Boltzmann transport (12 atoms, 4 bands, 577 irreducible k-points): 6 s on 4 vCPUs (Intel Xeon).", "Together these used 18 vCPU-minutes."]}}